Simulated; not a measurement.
{"formula": "RbAgMnCl6", "space_group": "C2", "property": "refractive index and optical absorption", "method": {"name": "r²SCAN+U+rVV10 by independent particles, moved to HSE06's gap, without excitons, local fields, phonons or spin–orbit coupling", "program": "dft", "known_error": "We have no test on magnets, and in our tests on 54 other crystals with direct gaps over 1.2 eV, it missed the refractive index measured below the gap by 3% on average."}, "notes": ["The onsets share the error of HSE06's gap. In our tests on 44 magnetic insulators of 3d metals, HSE06 missed the measured gap, mostly an edge of absorption, by 0.7 eV on average, and was usually too wide.", "The remaining notes are on the crystal's structure and ground state.", "r²SCAN+U+rVV10 can choose the wrong magnetic order, or give one to a crystal that really has none.", "With a U, an order of the d orbitals can distort a crystal far more than it really does."], "caution": "Some of these results are doubtful; see the notes after them.", "values": {"refractive_index_at_long_wavelengths": 1.96, "electronic_permittivity": 3.85, "refractive_index_at_589_nm": 1.91, "refractive_index_at_589_nm_by_polarisation": {"at 19° from a": 1.49, "at 25° from c": 2.05, "along b": 2.13}, "birefringence_at_long_wavelengths": 0.509, "birefringence_at_589_nm": 0.645, "abbe_number": null, "onset_of_direct_absorption_at_1_per_μm_eV": 1.68, "onset_above_band_gap_eV": 0.03, "onset_of_direct_absorption_at_10_per_μm_eV": 1.78, "direct_absorption_at_589_nm_per_μm": 1.8, "efficiency_of_an_ideal_solar_cell_0.5_μm_thick_by_direct_absorption_percent": 26.6}, "structure": {"cell": {"a": 7.01, "b": 10.61, "c": 7.094, "beta": 95.81}, "sites": [["Rb", "2a", 0, 0, 0], ["Ag", "2b", 0, 0.6865, 0.5], ["Mn", "2b", 0, 0.3426, 0.5], ["Cl", "4c", 0.1205, 0.5056, 0.7017], ["Cl", "4c", 0.1513, 0.2004, 0.7034], ["Cl", "4c", 0.1941, 0.839, 0.6887]], "relaxed_in": "r²SCAN+U+rVV10 (U = 1.7 eV on Mn)", "starting_structure": "a calculated one from the Alexandria database"}, "ground_state": {"method": "r²SCAN+U+rVV10", "program": "dft", "energy_above_hull_meV_per_atom": 67, "magnetic_order": "antiferromagnetic", "kind_of_order_is_decided_in_this_method": false}, "notes_on_the_results": {"notes": ["Every transition is moved up by 0.98 eV, which makes the least direct gap 1.67 eV, as in HSE06. The band gap in HSE06 is 1.64 eV, and without phonons nothing is absorbed between the two.", "The transition across r²SCAN+U+rVV10's least direct gap is forbidden or nearly so: its Kane energy 2|p|²/m is under 0.01 eV. The first transition at that point whose mean Kane energy is 1 eV or more lies 2.24 eV higher.", "The polarisations' onsets lie close together: their spread, from where one reaches 1 per μm to where all do, is 0.03 eV.", "Up to 9 eV, the mean ε₂, smoothed by 0.1 eV, has 6 peaks, of which the lowest in energy and the most prominent are 2.3 at 1.8 eV, 3.1 at 2.6 eV, 2.6 at 4.0 eV and 1.4 at 6.2 eV.", "Light of 589 nm lies above the direct gap, so the index there is the real part of a complex one, which we haven't tested and which can change fast with the wavelength. The mean index rises by 0.8755 from 656 to 486 nm, for an Abbe number of 1.1, which doesn't count, since the crystal absorbs at or near those wavelengths.", "Sunlight (AM1.5G) offers 24.3 mA/cm² above the band gap of 1.64 eV, of which a film 500 nm thick on a mirror, with no reflection at its front, absorbs 21.6. With only the radiative loss of a perfect absorber with that gap, a film's efficiency would be 26.6%. That is as uncertain as the absorption near the edge.", "The shift exceeds the gap that it corrects, so the strength of the absorption near the edge is uncertain. Where that absorption is strong, the index is uncertain too, even at long wavelengths. In a magnet one shift for all transitions is crude, and those within an ion's own shell, which colour many such crystals, are missing.", "The remaining notes are on the crystal's structure and ground state.", "The crystal's relaxation began in space group P312 with 9 atoms in the primitive cell, and didn't keep that symmetry.", "The magnetic order is undecided, since a start with parallel spins from this structure ends lower.", "Against the structure on which the magnetic orders were first compared, the lowest one's relaxation strains the crystal by up to 8.9% and shifts atoms by up to 0.15 Å.", "Relaxed from the crystal's structure, a start with parallel spins ends as low or lower, so the magnetic order is in doubt.", "The crystal has moments on Ag, which has no U, and in our tests on such compounds the gap in r²SCAN+U+rVV10 was typically a third of HSE06's."]}, "run_times": {"this_property": ["HSE06 single point with band energies (36 atoms, 9 k-points, bands at 7 k-points, spin-polarised): 6.2 min on 32 vCPUs (Intel Xeon).", "r²SCAN+U+rVV10 single point with independent-particle optics (36 atoms, 128 k-points, 374 bands, k·p interpolation between the k-points, spin-polarised): 9.5 min on 32 vCPUs (Intel Xeon).", "r²SCAN+U+rVV10 single point with independent-particle optics (36 atoms, 128 k-points, 1 k-point for the optics, 76 empty bands, spin-polarised): 15 min on 16 vCPUs (Intel Xeon).", "Together these used 12 vCPU-hours."]}}